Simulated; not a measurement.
{"material": "amorphous Hf₀.₈Sc₀.₂O₁.₉ on monolayer WSe₂", "family": "amorphous insulators on monolayer channels", "design": {"channel": "WSe2", "host": "Hf", "guest": "Sc", "share": 0.2, "nitrogen": 0}, "what": "one periodic stack of amorphous Hf₀.₈Sc₀.₂O₁.₉ and monolayer WSe₂, with two interfaces", "formula": "Hf32Sc8W12H8O80Se24", "method": "A stack is periodic, with one perfect trigonal prismatic sheet of 12 formula units between the two faces of a film of the insulator. The film was melted and quenched alone by the learned potential PET-MAD, with every mass set to 25 u, and four hydrogens on each face, which extra anions balance (two H₂O in an oxide). Restraints kept it within 21 Å, the anions apart, and each hydrogen on an anion near its face. That potential, with D3's dispersion, laid the sheet on the film and set the stack's height. Then r²SCAN+rVV10 relaxed its atoms for up to about eight steps at Γ, and r²SCAN at one other k-point lined up the sheet and the film's middle by the potentials at their atoms. The insulator's edges are medians over 6 cells of the glass alone, which PET-MAD quenched and r²SCAN relaxed. They are from PBE0 with 1/ε∞ of exact exchange, in one snapshot of PET-MAD's zero-point and 300 K vibrations. The sheet is cut from the 2H crystal, as r²SCAN+rVV10 relaxes that. Its edges are the free sheet's in HSE06, each moved as spin–orbit coupling moves r²SCAN's. The code is our DFT code, but for the crystal, the spin–orbit shifts and the glass's ε∞, which are VASP's.", "check_against_measurements": {"summary": "This method failed its check, against 20 barriers for holes by photoemission on MoS₂ and WS₂ of one or more layers. A change of insulator was 1.31 eV off (root mean square), where 0.5 was allowed and predicting no change gives 1.28. The values were 1.0 eV off, and the worst, one each of TiO₂ and ZnO, 2.5 eV. Three changes of channel on silica were 0.95 eV off, against 0.57. Six conduction edges by internal photoemission were from 0.4 eV too low to 1.4 eV too high. These figures are from before hydrogen was tethered to the anions in the melt. The channel's gap, which the barrier for electrons subtracts, is unchecked, as are the density, the permittivity and the bonds.", "properties": {}}, "caveats": ["The barriers rest on the dipoles of the film's faces, which the potential and the assumed amount of hydrogen set, and the standard errors leave that out. The potential feels no long-range field, and nothing keeps a film unpolarised. So a stack's barriers are for the film's middle, between faces whose own can differ by 2 eV. An insulator that is grown on a sheet may meet it quite differently, and its screening of the sheet's gap isn't included.", "A stack has a gap if r²SCAN gives it over 0.3 eV at its one k-point. The others are averaged in, and the mean is unsound if they are the majority.", "By our own rule, a cell is partly crystallised if its cations' strongest Bragg peak is over half a perfect crystal's. Glassy ones have 0.15 to 0.4 of it, and some lie between.", "The hybrid's gaps of these glasses can miss those of real films by about 2 eV either way. Silica's is 9.9 eV against a measured 8.9 (Afanas'ev and Stesmans, 2000).", "The quick quench leaves defects in some films, such as molecules of water, or silicon with under four anions."], "this_stack": {"electron_barrier_ev": 1.801, "hole_barrier_ev": 2.671, "r2scan_gap_at_one_k_point_ev": 2.299}, "mean_of_all_stacks": {"electron_barrier_ev": 1.656, "hole_barrier_ev": 2.814, "percent_with_a_gap": 100.0}, "partly_crystallised": false, "strongest_bragg_peak_of_the_cations": 0.279, "closest_pair_across_without_hydrogen": {"atoms": "Se–O", "angstrom": 3.19}, "hydrogens_on_no_anion": 0, "quench_ps": 14.4, "structure_from_learned_potential": {"lattice_angstrom": [[11.424, 0.0, 0.0], [-5.712, 9.894, 0.0], [0.0, 0.0, 24.044]], "sites_fractional": [["W", 0.1558, 0.643, 0.0679], ["Se", 0.8242, 0.312, 0.9997], ["Se", 0.8243, 0.3122, 0.1376], ["W", 0.3234, 0.9784, 0.0681], ["Se", 0.9901, 0.6452, 0.9992], ["Se", 0.9913, 0.6447, 0.138], ["W", 0.1567, 0.1445, 0.0689], ["Se", 0.8244, 0.8113, 0.0004], ["Se", 0.8238, 0.8119, 0.1381], ["W", 0.3242, 0.4791, 0.0687], ["Se", 0.9905, 0.1446, 0.9997], ["Se", 0.9906, 0.145, 0.138], ["W", 0.4913, 0.8108, 0.0679], ["Se", 0.1573, 0.4772, 0.9991], ["Se", 0.157, 0.4781, 0.1378], ["W", 0.4917, 0.3122, 0.0687], ["Se", 0.1561, 0.9774, 1.0], ["Se", 0.1575, 0.9789, 0.1378], ["W", 0.6568, 0.6444, 0.0689], ["Se", 0.3241, 0.3116, 0.0001], ["Se", 0.3241, 0.3118, 0.1377], ["W", 0.824, 0.9786, 0.0689], ["Se", 0.491, 0.6442, 0.999], ["Se", 0.4906, 0.6452, 0.1379], ["W", 0.6575, 0.1452, 0.0686], ["Se", 0.3237, 0.8115, 0.999], ["Se", 0.3234, 0.8094, 0.1355], ["W", 0.8242, 0.4791, 0.0687], ["Se", 0.4915, 0.1452, 0.9997], ["Se", 0.4901, 0.1446, 0.1374], ["W", 0.9907, 0.8112, 0.0692], ["Se", 0.6576, 0.4785, 0.9995], ["Se", 0.6575, 0.4783, 0.1381], ["W", 0.9911, 0.3118, 0.0687], ["Se", 0.6581, 0.979, 0.9995], ["Se", 0.6565, 0.9775, 0.1373], ["O", 0.8097, 0.0802, 0.6573], ["Hf", 0.1797, 0.0757, 0.5945], ["O", 0.1813, 0.1957, 0.2729], ["Sc", 0.6271, 0.6464, 0.3526], ["Hf", 0.6085, 0.6551, 0.6907], ["Hf", 0.5042, 0.2473, 0.5098], ["O", 0.7976, 0.9424, 0.8796], ["Hf", 0.6841, 0.0823, 0.7181], ["Hf", 0.9675, 0.8575, 0.5127], ["O", 0.0715, 0.2654, 0.4395], ["O", 0.6886, 0.7218, 0.7731], ["O", 0.1865, 0.3003, 0.7357], ["O", 0.6589, 0.4853, 0.3484], ["O", 0.1288, 0.062, 0.3886], ["O", 0.1467, 0.0391, 0.5047], ["O", 0.6348, 0.8246, 0.6473], ["O", 0.6029, 0.9663, 0.5646], ["Sc", 0.4335, 0.0916, 0.6533], ["O", 0.3396, 0.7564, 0.3474], ["O", 0.944, 0.0832, 0.3379], ["O", 0.8741, 0.9413, 0.4601], ["O", 0.631, 0.1534, 0.6482], ["O", 0.7827, 0.136, 0.2578], ["Sc", 0.1904, 0.7298, 0.4179], ["Hf", 0.3483, 0.599, 0.4924], ["O", 0.5995, 0.2141, 0.8419], ["O", 0.9462, 0.8739, 0.788], ["O", 0.3536, 0.9253, 0.8097], ["O", 0.6694, 0.6077, 0.438], ["Hf", 0.7681, 0.0798, 0.3346], ["Hf", 0.2535, 0.0278, 0.4411], ["O", 0.3118, 0.1104, 0.8927], ["O", 0.4519, 0.0651, 0.4692], ["O", 0.4783, 0.1845, 0.7313], ["O", 0.4307, 0.4722, 0.7026], ["Hf", 0.0891, 0.9578, 0.7273], ["Hf", 0.7911, 0.9153, 0.8004], ["O", 0.0339, 0.6145, 0.5837], ["O", 0.8938, 0.3987, 0.4767], ["Hf", 0.8313, 0.4641, 0.5406], ["O", 0.5607, 0.9887, 0.3377], ["Sc", 0.7186, 0.2039, 0.4551], ["Hf", 0.5195, 0.8339, 0.3959], ["Hf", 0.4214, 0.8225, 0.7693], ["O", 0.8287, 0.244, 0.3817], ["O", 0.7067, 0.8676, 0.3605], ["O", 0.2041, 0.8484, 0.4864], ["O", 0.3494, 0.2402, 0.6507], ["Hf", 0.3761, 0.9618, 0.3211], ["O", 0.1509, 0.4443, 0.5307], ["O", 0.8703, 0.38, 0.6052], ["Sc", 0.3125, 0.5514, 0.346], ["O", 0.6183, 0.9343, 0.7851], ["O", 0.2104, 0.5536, 0.4267], ["O", 0.5759, 0.581, 0.6109], ["O", 0.2317, 0.0959, 0.7742], ["O", 0.5684, 0.7437, 0.4929], ["O", 0.6846, 0.5126, 0.7164], ["O", 0.9969, 0.5742, 0.3929], ["O", 0.0023, 0.2618, 0.6061], ["O", 0.1167, 0.3927, 0.3388], ["O", 0.8435, 0.148, 0.5159], ["O", 0.3743, 0.2395, 0.4505], ["O", 0.3503, 0.3763, 0.3601], ["O", 0.3111, 0.9449, 0.2461], ["Hf", 0.4961, 0.3238, 0.3802], ["O", 0.2278, 0.6653, 0.6625], ["O", 0.8216, 0.5291, 0.805], ["O", 0.271, 0.479, 0.6308], ["O", 0.2709, 0.6254, 0.7897], ["O", 0.4665, 0.6367, 0.3988], ["O", 0.7531, 0.2582, 0.75], ["O", 0.4298, 0.1516, 0.3419], ["O", 0.8739, 0.0902, 0.7553], ["O", 0.039, 0.7564, 0.714], ["Hf", 0.7171, 0.9333, 0.5075], ["O", 0.3408, 0.8927, 0.6074], ["O", 0.4707, 0.9372, 0.7003], ["Hf", 0.394, 0.1138, 0.8216], ["Hf", 0.0592, 0.2306, 0.5231], ["Sc", 0.386, 0.9055, 0.5231], ["O", 0.9854, 0.8054, 0.4305], ["Hf", 0.0072, 0.2181, 0.6944], ["Hf", 0.8384, 0.6088, 0.4072], ["Hf", 0.091, 0.4764, 0.6091], ["O", 0.0553, 0.4117, 0.6939], ["O", 0.4808, 0.6173, 0.2919], ["Hf", 0.8465, 0.673, 0.7536], ["Hf", 0.4421, 0.7928, 0.633], ["O", 0.8381, 0.7344, 0.347], ["Sc", 0.8406, 0.9137, 0.6289], ["O", 0.7792, 0.8042, 0.5527], ["O", 0.8256, 0.775, 0.6807], ["O", 0.6323, 0.4328, 0.5455], ["O", 0.3594, 0.7042, 0.5597], ["O", 0.3826, 0.7896, 0.4574], ["Hf", 0.7731, 0.1779, 0.5917], ["Hf", 0.3599, 0.2867, 0.7345], ["O", 0.6345, 0.324, 0.4368], ["Hf", 0.6652, 0.364, 0.7731], ["Hf", 0.6406, 0.614, 0.5216], ["Hf", 0.1388, 0.7734, 0.637], ["Hf", 0.3892, 0.4144, 0.6072], ["Hf", 0.1514, 0.2316, 0.3497], ["O", 0.046, 0.0605, 0.6698], ["O", 0.2292, 0.2595, 0.5631], ["Hf", 0.0172, 0.4013, 0.4101], ["O", 0.2311, 0.8986, 0.3769], ["O", 0.2238, 0.979, 0.667], ["O", 0.0537, 0.8623, 0.5884], ["O", 0.8535, 0.6382, 0.5061], ["O", 0.4752, 0.3328, 0.8039], ["Hf", 0.9218, 0.9196, 0.383], ["Sc", 0.2601, 0.5107, 0.7147], ["O", 0.6758, 0.2403, 0.5347], ["O", 0.4449, 0.6963, 0.7105], ["O", 0.6578, 0.0008, 0.4408], ["O", 0.3791, 0.1212, 0.5697], ["O", 0.4294, 0.4878, 0.5224], ["O", 0.9776, 0.036, 0.5651], ["H", 0.7251, 0.1551, 0.2353], ["H", 0.289, 0.8806, 0.2165], ["H", 0.2659, 0.2134, 0.2575], ["H", 0.4858, 0.6163, 0.252], ["H", 0.1941, 0.6063, 0.8124], ["H", 0.3084, 0.1855, 0.9089], ["H", 0.6533, 0.1714, 0.8458], ["H", 0.8202, 0.9065, 0.9114]]}, "structure_after_r2scan": {"lattice_angstrom": [[11.424, 0.0, 0.0], [-5.712, 9.894, 0.0], [0.0, 0.0, 24.044]], "sites_fractional": [["W", 0.1385, 0.6138, 0.0676], ["Se", 0.8068, 0.282, 0.9986], ["Se", 0.8068, 0.2829, 0.1372], ["W", 0.3068, 0.95, 0.0679], ["Se", 0.9733, 0.6158, 0.9982], ["Se", 0.9734, 0.6151, 0.1376], ["W", 0.1395, 0.1149, 0.0685], ["Se", 0.807, 0.7818, 0.9994], ["Se", 0.8067, 0.782, 0.1375], ["W", 0.3065, 0.4495, 0.0684], ["Se", 0.9738, 0.1157, 0.9988], ["Se", 0.9731, 0.1155, 0.138], ["W", 0.4751, 0.7826, 0.0678], ["Se", 0.14, 0.4482, 0.9984], ["Se", 0.1396, 0.4486, 0.1379], ["W", 0.4746, 0.2823, 0.0678], ["Se", 0.1395, 0.9486, 0.9987], ["Se", 0.1399, 0.949, 0.1379], ["W", 0.6395, 0.6143, 0.0681], ["Se", 0.3067, 0.2829, 0.9994], ["Se", 0.3076, 0.2823, 0.1374], ["W", 0.8064, 0.9496, 0.0683], ["Se", 0.4734, 0.6151, 0.9985], ["Se", 0.4739, 0.6157, 0.1376], ["W", 0.64, 0.115, 0.0682], ["Se", 0.3069, 0.7823, 0.9987], ["Se", 0.3064, 0.7805, 0.1359], ["W", 0.8068, 0.4495, 0.0677], ["Se", 0.4743, 0.1155, 0.9984], ["Se", 0.4741, 0.1161, 0.1375], ["W", 0.9744, 0.7823, 0.0683], ["Se", 0.6401, 0.4487, 0.9981], ["Se", 0.6404, 0.4485, 0.1376], ["W", 0.9738, 0.2822, 0.0682], ["Se", 0.6403, 0.9493, 0.9984], ["Se", 0.6399, 0.9488, 0.138], ["O", 0.8203, 0.0943, 0.656], ["Hf", 0.187, 0.0864, 0.5943], ["O", 0.173, 0.205, 0.2738], ["Sc", 0.6304, 0.6562, 0.3531], ["Hf", 0.6143, 0.6659, 0.6914], ["Hf", 0.5083, 0.2606, 0.511], ["O", 0.8065, 0.9459, 0.8794], ["Hf", 0.6886, 0.082, 0.7168], ["Hf", 0.9728, 0.8681, 0.513], ["O", 0.0766, 0.2757, 0.4397], ["O", 0.6947, 0.7264, 0.7731], ["O", 0.1927, 0.3096, 0.7356], ["O", 0.6607, 0.4942, 0.349], ["O", 0.1328, 0.07, 0.3888], ["O", 0.1516, 0.0503, 0.5037], ["O", 0.6454, 0.8446, 0.6531], ["O", 0.608, 0.9741, 0.5646], ["Sc", 0.4386, 0.0989, 0.6534], ["O", 0.3421, 0.7641, 0.3482], ["O", 0.9457, 0.092, 0.3413], ["O", 0.8805, 0.9521, 0.4603], ["O", 0.6343, 0.1559, 0.6478], ["O", 0.7827, 0.1345, 0.2597], ["Sc", 0.1925, 0.7395, 0.419], ["Hf", 0.3534, 0.6083, 0.4916], ["O", 0.6049, 0.224, 0.842], ["O", 0.9522, 0.8796, 0.7868], ["O", 0.3658, 0.9379, 0.8089], ["O", 0.6737, 0.6193, 0.4384], ["Hf", 0.7695, 0.0864, 0.3376], ["Hf", 0.2606, 0.0402, 0.4405], ["O", 0.3081, 0.1113, 0.8912], ["O", 0.4628, 0.0799, 0.4696], ["O", 0.4831, 0.1928, 0.7305], ["O", 0.4387, 0.4805, 0.7014], ["Hf", 0.0951, 0.9663, 0.7268], ["Hf", 0.7971, 0.9194, 0.8003], ["O", 0.0375, 0.6236, 0.5835], ["O", 0.8975, 0.41, 0.4785], ["Hf", 0.8347, 0.4748, 0.5424], ["O", 0.5624, 0.9957, 0.3387], ["Sc", 0.7184, 0.214, 0.4557], ["Hf", 0.5221, 0.842, 0.397], ["Hf", 0.4267, 0.8293, 0.7694], ["O", 0.8305, 0.2539, 0.3831], ["O", 0.7091, 0.8744, 0.3622], ["O", 0.2113, 0.8624, 0.4868], ["O", 0.3547, 0.2488, 0.6499], ["Hf", 0.3787, 0.9676, 0.3209], ["O", 0.1574, 0.4541, 0.5302], ["O", 0.8765, 0.3897, 0.6062], ["Sc", 0.3133, 0.5616, 0.3463], ["O", 0.6233, 0.9348, 0.7842], ["O", 0.2124, 0.5632, 0.4273], ["O", 0.5777, 0.6019, 0.6102], ["O", 0.2379, 0.1046, 0.7735], ["O", 0.5746, 0.7562, 0.4914], ["O", 0.6925, 0.5194, 0.7144], ["O", 0.999, 0.5829, 0.3936], ["O", 0.0122, 0.2735, 0.6056], ["O", 0.1179, 0.4029, 0.3399], ["O", 0.8489, 0.1587, 0.5161], ["O", 0.3786, 0.2506, 0.4513], ["O", 0.3514, 0.3831, 0.3607], ["O", 0.305, 0.9389, 0.2472], ["Hf", 0.4973, 0.3322, 0.3806], ["O", 0.2322, 0.6726, 0.6612], ["O", 0.8269, 0.534, 0.8035], ["O", 0.2751, 0.4856, 0.6309], ["O", 0.2755, 0.6321, 0.7893], ["O", 0.4664, 0.6434, 0.4001], ["O", 0.754, 0.2573, 0.7489], ["O", 0.432, 0.1578, 0.3447], ["O", 0.8793, 0.0926, 0.7542], ["O", 0.0452, 0.7643, 0.7127], ["Hf", 0.7233, 0.9449, 0.5067], ["O", 0.347, 0.9008, 0.6076], ["O", 0.4726, 0.943, 0.7006], ["Hf", 0.3999, 0.1235, 0.8217], ["Hf", 0.0661, 0.2401, 0.5234], ["Sc", 0.3938, 0.9191, 0.5235], ["O", 0.9877, 0.8114, 0.4314], ["Hf", 0.0133, 0.2277, 0.694], ["Hf", 0.8385, 0.6148, 0.407], ["Hf", 0.0972, 0.4863, 0.6087], ["O", 0.061, 0.421, 0.694], ["O", 0.4831, 0.6268, 0.2932], ["Hf", 0.8534, 0.6786, 0.7524], ["Hf", 0.4485, 0.8012, 0.6326], ["O", 0.8411, 0.7417, 0.3472], ["Sc", 0.847, 0.9248, 0.6298], ["O", 0.7842, 0.8181, 0.5535], ["O", 0.8308, 0.7817, 0.6798], ["O", 0.6332, 0.4437, 0.5488], ["O", 0.3672, 0.7131, 0.5595], ["O", 0.3858, 0.8, 0.458], ["Hf", 0.7786, 0.1891, 0.5914], ["Hf", 0.366, 0.2954, 0.7336], ["O", 0.6396, 0.3405, 0.4386], ["Hf", 0.6709, 0.3691, 0.7717], ["Hf", 0.6462, 0.6272, 0.5222], ["Hf", 0.1449, 0.7826, 0.6365], ["Hf", 0.3964, 0.4258, 0.6071], ["Hf", 0.1519, 0.2412, 0.352], ["O", 0.0521, 0.0695, 0.67], ["O", 0.2387, 0.2706, 0.5622], ["Hf", 0.0184, 0.4112, 0.4111], ["O", 0.2366, 0.9079, 0.3776], ["O", 0.2298, 0.9874, 0.667], ["O", 0.0618, 0.8737, 0.588], ["O", 0.8543, 0.6483, 0.5088], ["O", 0.4824, 0.3416, 0.8023], ["Hf", 0.9262, 0.927, 0.3835], ["Sc", 0.2641, 0.5176, 0.7151], ["O", 0.6802, 0.253, 0.5358], ["O", 0.448, 0.7023, 0.7096], ["O", 0.663, 0.0124, 0.4402], ["O", 0.3844, 0.1263, 0.5692], ["O", 0.4353, 0.4988, 0.522], ["O", 0.9855, 0.0473, 0.5655], ["H", 0.8652, 0.1764, 0.2385], ["H", 0.2927, 0.8819, 0.2157], ["H", 0.2543, 0.2281, 0.2537], ["H", 0.4875, 0.622, 0.2534], ["H", 0.1995, 0.6098, 0.8132], ["H", 0.2461, 0.1419, 0.9005], ["H", 0.659, 0.182, 0.8477], ["H", 0.8107, 0.897, 0.9112]]}, "definitions": "The barrier for holes is the channel's valence edge less the insulator's, and that for electrons is the insulator's conduction edge less the channel's. By our own rule, the glass's valence edge passes over one filled level for every 20 anions, which in oxides usually puts it 0.2 to 0.7 eV under the highest, and with nitrogen can put it further. Its conduction edge passes over up to as many empty levels that are spread over fewer than ten atoms.", "run_times": ["r²SCAN and HSE06 on the channel in our DFT code, 2 runs (3 to 12 atoms): 24 to 45 s each on 16 vCPUs (AMD EPYC, Intel Xeon).", "melt, quench and vibrations of the glass with PET-MAD, 6 runs (87 atoms): 2,039 to 2,196 s each on 4 vCPUs (AMD EPYC).", "r²SCAN relaxation of the glass in our DFT code, 6 runs (87 atoms): 123 to 295 s each on 16 vCPUs (AMD EPYC, Intel Xeon).", "levels of the glass in our DFT code, once with HSE06 and twice with dielectric-dependent PBE0, 6 runs (87 atoms): 292 to 955 s each on 16 vCPUs (AMD EPYC, Intel Xeon).", "melt and quench of the film with PET-MAD, 16 runs (128 atoms): 948 to 3,147 s each on 4 vCPUs (AMD EPYC, Intel Xeon).", "relaxation of the sheet on the film with PET-MAD and D3, 16 runs (164 atoms): 314 to 752 s each on 4 vCPUs (AMD EPYC, Intel Xeon).", "r²SCAN+rVV10 relaxation of the stack in our DFT code, 16 runs (164 atoms): 110 to 326 s each on 16 vCPUs (AMD EPYC, Intel Xeon)."]}